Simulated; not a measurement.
{"material": "amorphous Hf₆₇Sr₃₃ oxide", "nominal_atomic_percent": {"Hf": 25.09, "O": 62.55, "Sr": 12.36}, "how_its_cells_were_made": "The learned potential PET-MAD-S 1.6 cooled 6 melts of about 100 atoms (starting temperature 4400 to 4500 K) at 96 to 99 K/ps, with its pressure corrected to DFT's, to 45% of their starting temperature, and then to 300 K in a few ps. VASP, in r²SCAN+rVV10 without spin, then relaxed each glass's atoms and volume at 0 K. Springs kept the hot anions from pairing. So fast a quench leaves more disorder than a real glass has, and the composition may really crystallise or unmix.", "cell": "Number 5 of 6. One cell's values scatter about the glass's.", "atoms_in_the_cell": {"Hf": 25, "O": 62, "Sr": 12}, "structure": {"method": "A learned potential's quench, last relaxed in r²SCAN+rVV10 by our DFT code.", "cubic_cell_side_angstrom": 11.229, "positions_angstrom": {"Hf": [[4.63, 5.54, 6.93], [8.24, 2.75, 0.05], [5.15, 11.21, 9.29], [5.96, 8.33, 0.14], [8.44, 9.56, 2.8], [3.47, 2.71, 9.12], [3.57, 5.34, 3.38], [9.44, 7.55, 5.26], [7.54, 1.93, 8.14], [10.28, 5.41, 10.02], [9.13, 3.11, 3.26], [10.24, 2.07, 5.89], [7.34, 0.62, 4.83], [3.4, 8.02, 1.85], [11.13, 8.39, 8.57], [7.2, 5.71, 9.68], [8.36, 5.13, 6.62], [3.27, 8.44, 7.44], [6.16, 3.61, 4.28], [4.55, 1.63, 6.29], [1.65, 0.26, 6.75], [4.92, 4.16, 0.73], [9.99, 10.26, 6.25], [10.79, 0.8, 1.76], [2.59, 2.27, 3.58]], "O": [[10.78, 2.76, 2.15], [4.54, 2.32, 4.27], [10.45, 8.84, 10.26], [10.27, 10.14, 2.41], [5.61, 11.18, 5.77], [7.38, 3.6, 9.56], [5.47, 1.85, 8.34], [0.66, 2.16, 7.03], [0.1, 0.26, 5.37], [5.55, 7.84, 2.09], [3.46, 2.98, 1.87], [7.96, 4.48, 4.52], [11.0, 8.81, 5.25], [6.54, 2.41, 6.01], [6.8, 10.68, 3.22], [2.14, 4.14, 4.12], [2.93, 6.35, 7.65], [3.78, 3.56, 7.17], [0.25, 6.41, 8.64], [1.54, 8.59, 1.45], [8.71, 1.43, 9.65], [10.13, 5.88, 5.97], [4.86, 7.59, 6.48], [5.49, 4.7, 2.68], [2.49, 9.68, 6.14], [2.74, 1.11, 5.29], [4.55, 9.55, 8.45], [10.12, 3.53, 10.58], [4.82, 5.07, 5.06], [3.24, 0.85, 7.85], [1.66, 3.32, 9.49], [3.8, 1.08, 10.43], [3.95, 8.21, 11.12], [0.38, 0.59, 0.04], [6.42, 5.31, 7.72], [8.36, 9.75, 5.0], [7.88, 8.81, 1.05], [3.2, 7.21, 3.77], [6.73, 7.71, 9.6], [9.0, 3.18, 7.16], [8.69, 0.67, 6.61], [0.09, 10.54, 7.87], [6.19, 2.65, 0.54], [5.88, 10.35, 11.0], [1.89, 8.66, 8.92], [1.43, 0.89, 2.73], [8.89, 5.71, 8.46], [10.53, 3.54, 4.73], [3.71, 9.88, 2.58], [9.04, 7.65, 3.28], [9.45, 8.62, 7.34], [8.82, 1.06, 1.09], [4.12, 4.28, 10.13], [7.01, 11.08, 8.56], [8.4, 4.0, 1.64], [0.44, 5.85, 0.14], [3.3, 5.74, 1.42], [8.75, 6.14, 11.02], [7.1, 2.13, 3.37], [7.68, 6.94, 5.92], [9.28, 1.25, 4.16], [6.04, 5.8, 0.15]], "Sr": [[8.52, 10.42, 10.46], [2.48, 6.34, 10.14], [6.85, 8.77, 7.43], [1.08, 4.72, 6.66], [1.42, 9.85, 3.73], [2.13, 10.21, 10.91], [7.47, 6.14, 2.14], [5.1, 9.06, 4.36], [5.26, 0.69, 1.68], [11.04, 1.75, 9.29], [10.59, 7.74, 1.16], [1.22, 3.67, 0.72]]}}, "density": {"method": "The volume that VASP's r²SCAN+rVV10 gave after the learned potential's quench.", "known_error": "It was 4% from the measured density (root mean square) in 45 oxide glasses and dense films.", "g_per_cm3": 7.63}, "thermal_conductivity": {"method": "Calculated by the harmonic theory of Allen and Feldman, in r²SCAN+rVV10 without spin, by our plane-wave PAW DFT code. That relaxed the cell's atoms again at its volume, to 0.003 eV/Å, and found its force constants by perturbation theory, at 500 eV and Γ. They were interpolated to 4×4×4 wavevectors, with the long-ranged forces of the Born charges. A mode's diffusivity sums its couplings to the others by the heat flux, and we gave that sum's delta function a Gaussian's standard deviation of 0.99 meV, which is four spacings of the lower half of the modes. The modes have Bose–Einstein statistics, and the structure is frozen at every temperature. Anharmonicity, the long free paths of sound waves, any electrons' heat and a film's interfaces are left out.", "known_error": "It usually reads low, and it failed its check on films. For about 55 bulk oxide glasses at room temperature, it gave a median 0.8 of the measured value, and 0.65 to 1.1 for eight in ten. About a quarter of those were measured as diffusivities, which we multiplied by our own heat capacities. For 19 oxide and nitride films the median was 0.8 too, but that range was 0.5 to 1.6, and it predicted the changes between one laboratory's films no better than assuming none. In–Zn and In–Ga–Zn oxides read 0.45 to 0.75, and no oxide of Hf or Zr could be checked. Other temperatures are nearly unchecked, and the cold values can be much lower still, as Si₃N₄'s was at 100 K.", "at_300_k_w_per_m_k": 0.681, "along_x_y_and_z_at_300_k_w_per_m_k": [0.699, 0.678, 0.666], "by_temperature_w_per_m_k": {"100 K": 0.38, "150 K": 0.496, "200 K": 0.58, "250 K": 0.639, "300 K": 0.681, "400 K": 0.731, "500 K": 0.759, "600 K": 0.775}}, "dielectric_response": {"method": "Perturbation theory in r²SCAN+rVV10 by our DFT code, on a shifted 2×2×2 mesh, with the ions' part from the harmonic modes at Γ. One soft mode can dominate that part in a cell.", "known_error": "These weren't themselves checked against measurements. In 356 oxide cells both constants were a median 2% above those of a method in VASP, whose static constant erred by about 25% against measured oxides. That one was 1.6 to 1.8 times too high for five of nine films with much La or Zr, and only 0.4 to 0.6 of the four highest measured constants, those of Nb₂O₅, SrTa₂O₆, LaLuO₃ and a bismuth borate.", "electronic_dielectric_constant": 3.8, "static_dielectric_constant": 17.4, "mean_born_charges_e": {"Hf": 4.59, "O": -2.35, "Sr": 2.59}}, "run_times": ["r²SCAN+rVV10 relaxation, perturbation theory with a field and Allen–Feldman sums in our DFT code (99 atoms): 854 s on 16 vCPUs (AMD EPYC)."]}